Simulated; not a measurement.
{"material": "amorphous Ti₀.₈Ga₀.₂O₁.₆₃N₀.₁₈ on 4H-SiC", "family": "amorphous insulators on GaN and silicon carbide", "design": {"channel": "4H-SiC", "host": "Ti", "guest": "Ga", "share": 0.2, "nitrogen": 0.1}, "what": "one cell of amorphous Ti₀.₈Ga₀.₂O₁.₆₃N₀.₁₈", "formula": "Ga8Ti32N8O64", "method": "Quenched from the melt with the learned potential PET-MAD, which also gave the vibrations, and relaxed with its cell in r²SCAN (our DFT code). The gap with vibrations is from one snapshot, so its difference from the gap at rest is noisy. A gap is at Γ. It passes over one filled level for every 20 anions, and up to as many empty ones that are spread over fewer than ten atoms. The number of empty levels that are passed over is 0 in r²SCAN, 0 in HSE06, and in dielectric-dependent PBE0 0 at rest and 1 in the snapshot. So those four gaps may not all end on the same level. With no empty level passed over in each, and the same filled ones, the gaps would be 2.85, 3.89, 4.35 and 4.45 eV. Our DFT code is version 0.2.0, and VASP is version 6.6.1, in our patched build r10. PET-MAD gives forces in two ways, as the gradient of its energy and by a quicker direct prediction, which needn't agree with it. This cell was quenched with the gradient, and the glasses in the method's own check against measurements with the direct forces. The optical permittivity is from r²SCAN in VASP.", "check_against_measurements": {"summary": "Barriers for holes were compared with 18 photoemission values from three groups, mostly of simple oxides on GaN. A change of insulator within one group's values was 0.63 eV off, against 1.03 eV for predicting no change, but among the metal oxides alone it was hardly better than predicting no change. Barriers for electrons failed the same check (1.6 eV off, no better than no change), and oxynitrides, the interface's own dipole and the other properties are unchecked.", "properties": {"barrier for holes": {"bar": "missed, with an error in a change of 0.63 eV, where 0.5 was allowed and predicting no change gives 1.03", "least_change_taken_as_resolved": "0.65 eV"}}, "failed": {"barrier for electrons": "an error in a change of 1.63 eV, against a bar of 0.50 and 1.60 for predicting no change"}}, "known_limit": "Against 12 measured cases on GaN and SiC, ten of this method's conduction edges were within about 0.8 eV, as often high as low. MgO's was about 3 eV too low, and that of an oxide of Al and Ti 1.5 eV too high. So a change in the barrier for electrons between insulators was no better than predicting none.", "caveats": ["By our own rule, a cell is partly crystallised if its cations' strongest Bragg peak is over half a perfect crystal's. Glassy ones have 0.15 to 0.4 of it, and some lie between.", "The hybrid's gaps of these glasses can miss those of real films by about 2 eV either way. Silica's is 9.9 eV against a measured 8.9 (Afanas'ev and Stesmans, 2000), and MgO's barriers on GaN are 2.3 eV for holes and 0.1 for electrons, against a measured 1.2 and 2.8 (Supardan and colleagues, 2019)."], "quench_ps": 14.4, "partly_crystallised": false, "density_g_cm3": 3.57, "optical_permittivity_zz": 4.624, "gap_ev": {"r2scan": 2.854, "hse06": 3.889, "dielectric_dependent_pbe0": 4.353, "dielectric_dependent_pbe0_with_vibrations": 4.606}, "cations": {"Ga": {"anions_around": 4.125, "median_bond_angstrom": 1.878}, "Ti": {"anions_around": 5.188, "median_bond_angstrom": 1.908}}, "largest_force_left_ev_angstrom": 0.038, "structure_from_learned_potential": {"lattice_angstrom": [[11.466, 0.0, 0.0], [0.0, 11.466, 0.0], [0.0, 0.0, 11.466]], "sites_fractional": [["O", 0.5557, 0.6685, 0.9996], ["O", 0.5851, 0.3515, 0.685], ["O", 0.4019, 0.9431, 0.1765], ["O", 0.0156, 0.7363, 0.1183], ["Ti", 0.3542, 0.8228, 0.2677], ["Ti", 0.9636, 0.2021, 0.7731], ["Ga", 0.8651, 0.6913, 0.0827], ["Ti", 0.642, 0.5154, 0.9654], ["O", 0.0885, 0.5945, 0.9691], ["O", 0.1089, 0.0738, 0.1447], ["N", 0.9591, 0.1999, 0.2655], ["Ti", 0.2229, 0.802, 0.6453], ["O", 0.781, 0.8066, 0.0154], ["O", 0.9702, 0.7348, 0.3619], ["O", 0.0537, 0.3345, 0.1003], ["Ti", 0.7751, 0.9749, 0.0968], ["Ga", 0.4597, 0.6113, 0.1221], ["O", 0.2831, 0.6984, 0.5497], ["N", 0.351, 0.8947, 0.7016], ["Ti", 0.3579, 0.4004, 0.8437], ["O", 0.9222, 0.7361, 0.7858], ["Ti", 0.6696, 0.2837, 0.8046], ["O", 0.825, 0.2772, 0.7777], ["Ti", 0.4978, 0.3322, 0.1261], ["O", 0.5061, 0.0777, 0.3418], ["O", 0.4886, 0.1584, 0.0803], ["Ti", 0.8342, 0.791, 0.3303], ["O", 0.6159, 0.9247, 0.0992], ["O", 0.9728, 0.3873, 0.4412], ["O", 0.6975, 0.5481, 0.8], ["O", 0.7093, 0.7395, 0.4271], ["O", 0.1719, 0.1283, 0.7479], ["O", 0.1783, 0.707, 0.7612], ["Ti", 0.9961, 0.4421, 0.5925], ["O", 0.6347, 0.2909, 0.2293], ["O", 0.2772, 0.2823, 0.548], ["N", 0.0928, 0.9474, 0.3426], ["O", 0.021, 0.1656, 0.9209], ["O", 0.212, 0.4551, 0.8303], ["Ti", 0.7148, 0.5874, 0.4934], ["Ti", 0.107, 0.5731, 0.8185], ["Ti", 0.6315, 0.3234, 0.3869], ["O", 0.8452, 0.3867, 0.2058], ["Ti", 0.3763, 0.1746, 0.9518], ["O", 0.3649, 0.8954, 0.4115], ["N", 0.3841, 0.2434, 0.7858], ["O", 0.3868, 0.4588, 0.6655], ["O", 0.6253, 0.1348, 0.795], ["Ti", 0.3047, 0.3287, 0.3777], ["O", 0.7634, 0.2321, 0.4101], ["Ti", 0.1178, 0.1029, 0.3081], ["Ti", 0.7301, 0.4997, 0.2119], ["Ti", 0.7002, 0.9924, 0.8069], ["O", 0.4861, 0.6788, 0.7218], ["O", 0.2783, 0.1314, 0.357], ["O", 0.7859, 0.0054, 0.9318], ["O", 0.0374, 0.295, 0.6566], ["Ti", 0.5284, 0.0413, 0.1891], ["Ga", 0.2831, 0.5385, 0.559], ["O", 0.3065, 0.4767, 0.4159], ["Ti", 0.3822, 0.0477, 0.4442], ["Ti", 0.157, 0.6218, 0.1149], ["O", 0.5826, 0.5521, 0.5576], ["Ga", 0.9247, 0.2323, 0.4304], ["O", 0.8023, 0.9133, 0.7008], ["O", 0.8474, 0.529, 0.5818], ["O", 0.4888, 0.4947, 0.8652], ["Ti", 0.9694, 0.8923, 0.7538], ["O", 0.1578, 0.3096, 0.3171], ["N", 0.5838, 0.885, 0.8431], ["O", 0.393, 0.3413, 0.9953], ["Ti", 0.7349, 0.8479, 0.5657], ["Ti", 0.5406, 0.5337, 0.7132], ["O", 0.7913, 0.6529, 0.2281], ["O", 0.0877, 0.5272, 0.2217], ["Ga", 0.0075, 0.9599, 0.4832], ["O", 0.784, 0.5555, 0.0269], ["O", 0.3988, 0.3362, 0.2403], ["O", 0.325, 0.0328, 0.8788], ["Ti", 0.0124, 0.1832, 0.0887], ["Ga", 0.6215, 0.8099, 0.9822], ["Ti", 0.4349, 0.2854, 0.623], ["Ga", 0.1502, 0.1825, 0.5827], ["Ti", 0.8356, 0.6101, 0.7341], ["Ti", 0.0273, 0.3831, 0.2478], ["O", 0.6478, 0.3497, 0.9493], ["O", 0.23, 0.1828, 0.9947], ["O", 0.1275, 0.5191, 0.5996], ["O", 0.3071, 0.5841, 0.0858], ["Ti", 0.1607, 0.0672, 0.8935], ["O", 0.4903, 0.3097, 0.464], ["N", 0.6915, 0.4761, 0.371], ["Ti", 0.7973, 0.2116, 0.2189], ["N", 0.5733, 0.4863, 0.1262], ["N", 0.0337, 0.1249, 0.4819], ["O", 0.2476, 0.042, 0.5672], ["O", 0.4476, 0.1184, 0.5954], ["Ga", 0.0642, 0.8175, 0.2518], ["O", 0.7426, 0.7052, 0.6371], ["O", 0.9435, 0.063, 0.7187], ["O", 0.86, 0.8957, 0.2097], ["O", 0.2127, 0.7564, 0.2148], ["Ti", 0.5011, 0.8341, 0.7123], ["O", 0.8507, 0.1439, 0.0814], ["O", 0.0715, 0.9314, 0.8678], ["Ti", 0.3339, 0.0601, 0.7045], ["O", 0.7016, 0.0739, 0.214], ["O", 0.8494, 0.911, 0.4629], ["O", 0.4595, 0.713, 0.2445], ["O", 0.9647, 0.5076, 0.7613], ["O", 0.0609, 0.8735, 0.6181], ["O", 0.5908, 0.9013, 0.5926]]}, "structure_after_r2scan": {"lattice_angstrom": [[11.208, -0.147, -0.268], [-0.147, 11.524, 0.032], [-0.268, 0.032, 11.624]], "sites_fractional": [["O", 0.552, 0.6706, 0.9986], ["O", 0.5882, 0.3539, 0.6895], ["O", 0.4055, 0.9419, 0.1789], ["O", 0.017, 0.7376, 0.1264], ["Ti", 0.3664, 0.8228, 0.2735], ["Ti", 0.9655, 0.207, 0.773], ["Ga", 0.8621, 0.6921, 0.0887], ["Ti", 0.6416, 0.5167, 0.9658], ["O", 0.0841, 0.596, 0.9766], ["O", 0.1072, 0.0825, 0.153], ["N", 0.9501, 0.1973, 0.2667], ["Ti", 0.2185, 0.7958, 0.6459], ["O", 0.7742, 0.8069, 0.0242], ["O", 0.9741, 0.735, 0.3667], ["O", 0.0559, 0.3341, 0.1065], ["Ti", 0.7751, 0.9706, 0.0932], ["Ga", 0.4659, 0.6169, 0.1252], ["O", 0.2818, 0.699, 0.5504], ["N", 0.3489, 0.892, 0.6995], ["Ti", 0.3572, 0.3988, 0.841], ["O", 0.9215, 0.7373, 0.7856], ["Ti", 0.6756, 0.2876, 0.811], ["O", 0.8333, 0.2912, 0.7849], ["Ti", 0.4931, 0.3339, 0.1295], ["O", 0.5143, 0.0855, 0.3413], ["O", 0.4906, 0.1603, 0.0824], ["Ti", 0.8338, 0.7879, 0.3318], ["O", 0.6104, 0.9356, 0.0815], ["O", 0.9673, 0.3847, 0.4368], ["O", 0.6997, 0.5501, 0.8011], ["O", 0.7052, 0.7325, 0.423], ["O", 0.166, 0.1263, 0.7424], ["O", 0.1783, 0.7033, 0.7631], ["Ti", 0.9913, 0.4411, 0.5862], ["O", 0.6346, 0.288, 0.2249], ["O", 0.2764, 0.2833, 0.5487], ["N", 0.0927, 0.9501, 0.3465], ["O", 0.0275, 0.1678, 0.9198], ["O", 0.2085, 0.4541, 0.8343], ["Ti", 0.7043, 0.5819, 0.4898], ["Ti", 0.1073, 0.5742, 0.8291], ["Ti", 0.6228, 0.3134, 0.3831], ["O", 0.8462, 0.3891, 0.2061], ["Ti", 0.3834, 0.1722, 0.9479], ["O", 0.3739, 0.8994, 0.4134], ["N", 0.3855, 0.2438, 0.7833], ["O", 0.3833, 0.4566, 0.6665], ["O", 0.6372, 0.1365, 0.8036], ["Ti", 0.3111, 0.3299, 0.3829], ["O", 0.7513, 0.2323, 0.4272], ["Ti", 0.1157, 0.1062, 0.3122], ["Ti", 0.7281, 0.4969, 0.2173], ["Ti", 0.7149, 0.9958, 0.8035], ["O", 0.4851, 0.6776, 0.7208], ["O", 0.2833, 0.1341, 0.3601], ["O", 0.8035, 0.994, 0.9303], ["O", 0.0344, 0.2961, 0.6526], ["Ti", 0.5331, 0.0448, 0.1901], ["Ga", 0.284, 0.5396, 0.5554], ["O", 0.3133, 0.478, 0.4173], ["Ti", 0.3924, 0.0517, 0.4444], ["Ti", 0.1557, 0.6229, 0.1227], ["O", 0.57, 0.5472, 0.5543], ["Ga", 0.9156, 0.2286, 0.4284], ["O", 0.7994, 0.9083, 0.6927], ["O", 0.8415, 0.5284, 0.5788], ["O", 0.49, 0.4949, 0.8619], ["Ti", 0.966, 0.8915, 0.7512], ["O", 0.1559, 0.3057, 0.3248], ["N", 0.5916, 0.8877, 0.8309], ["O", 0.3935, 0.3393, 0.9911], ["Ti", 0.7284, 0.8421, 0.5568], ["Ti", 0.5419, 0.535, 0.7101], ["O", 0.7884, 0.6504, 0.2306], ["O", 0.0881, 0.5263, 0.228], ["Ga", 0.0079, 0.9609, 0.4821], ["O", 0.7875, 0.5577, 0.028], ["O", 0.4011, 0.3381, 0.2452], ["O", 0.3297, 0.0337, 0.8712], ["Ti", 0.0128, 0.1866, 0.0831], ["Ga", 0.6141, 0.8132, 0.9727], ["Ti", 0.4358, 0.2853, 0.6276], ["Ga", 0.1473, 0.1851, 0.5831], ["Ti", 0.8351, 0.6098, 0.7297], ["Ti", 0.026, 0.3825, 0.253], ["O", 0.653, 0.354, 0.9512], ["O", 0.2381, 0.1704, 0.9963], ["O", 0.1255, 0.5179, 0.5859], ["O", 0.3066, 0.5884, 0.0958], ["Ti", 0.1627, 0.0657, 0.8868], ["O", 0.4841, 0.3024, 0.4661], ["N", 0.684, 0.4695, 0.3702], ["Ti", 0.7958, 0.2138, 0.2036], ["N", 0.5718, 0.4874, 0.1245], ["N", 0.0293, 0.1251, 0.4803], ["O", 0.2458, 0.0434, 0.5645], ["O", 0.4535, 0.1176, 0.6009], ["Ga", 0.0703, 0.8168, 0.2608], ["O", 0.7362, 0.7021, 0.6329], ["O", 0.928, 0.0674, 0.7278], ["O", 0.8562, 0.8928, 0.2131], ["O", 0.219, 0.7558, 0.2269], ["Ti", 0.5014, 0.8314, 0.7021], ["O", 0.8436, 0.1547, 0.0685], ["O", 0.0731, 0.9301, 0.8686], ["Ti", 0.3343, 0.0567, 0.6991], ["O", 0.7081, 0.07, 0.2127], ["O", 0.8466, 0.9065, 0.4601], ["O", 0.4743, 0.7177, 0.2472], ["O", 0.9685, 0.5115, 0.7559], ["O", 0.057, 0.875, 0.62], ["O", 0.5816, 0.8932, 0.5767]]}, "run_times": ["r²SCAN and HSE06 on the channel's crystal in our DFT code (8 atoms): 8 s on 16 vCPUs (Intel Xeon).", "melt and quench of the insulator on the channel with PET-MAD, 10 runs (278 atoms): 1,010 to 2,592 s each on 16 vCPUs (AMD EPYC).", "r²SCAN relaxation of the stack in our DFT code, 10 runs (374 atoms): 169 to 728 s each on 16 vCPUs (Intel Xeon).", "melt, quench and vibrations of the glass with PET-MAD, on its energy's gradient, 6 runs (112 atoms): 4,351 to 4,649 s each on 4 vCPUs (AMD EPYC).", "r²SCAN relaxation of the glass in our DFT code, 6 runs (112 atoms): 147 to 460 s each on 16 vCPUs (AMD EPYC, Intel Xeon).", "levels of the glass in our DFT code, once with HSE06 and twice with dielectric-dependent PBE0, 6 runs (112 atoms): 397 to 775 s each on 16 vCPUs (AMD EPYC, Intel Xeon).", "r²SCAN bands of the glass on 2×2×2 k-points in our DFT code (112 atoms): 45 s on 16 vCPUs (Intel Xeon)."]}